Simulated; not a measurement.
{"material": "amorphous SiO₂/largely crystalline HfO₂ with an oxide layer of 75% Sr and 25% Mg", "family": "dipole layers between amorphous silica and largely crystalline hafnia", "design": {"dopant": "Mg", "codopant": "Sr", "share": 75}, "added_cations_1e14_per_cm2": {"Mg": 1.81, "Sr": 5.44}, "method": "Learned potentials made this structure. NEP89 quenched the two films, and PET-MAD relaxed them, and then, with every mass set to 25 u, melted the middle of the stack at 5000 K, held it at 3200 K for 4.5 ps, cooled it to 1400 K in 9 ps and then to 100 K, and relaxed it. r²SCAN at 500 eV (PAW, Γ point, dipole correction) then relaxed it for up to 12 steps, towards 0.12 eV/Å. Atoms tagged 0 stayed where the potentials put them, and those tagged 2 moved as one body. The undoped stacks' and crystalline oxides' values were calculated beforehand in the DFT code, with the same PAW files. A threshold shift is the vacuum step of a blank, which is the same stack with a layer of HfO₂, less this stack's.", "check_against_measurements": "This method missed its check: for six elements, differences between mean shifts were 0.32 V off, where 0.25 was allowed and predicting no change gives 0.44. That supports a large change's direction, and not its size. The other quantities are unchecked. Measured with Sr alone, in other stacks: the most negative of five caps of unknown dose (Kirsch et al., Applied Physics Letters, 2008), whose shifts were 0.25 to 0.6 V in size (Sivasubramani et al., VLSI Symposium 2007).", "limits": "There is no silicon channel, gate metal or fixed charge, and the layer was put at the interface by hand. The potentials have no explicit long-range electrostatics. PET-MAD's energies favour large dipoles more than r²SCAN's do, so it probably exaggerates differences between layers. The slab's free faces can set its gap. The melt's height is fixed by an assumed volume for each oxide, which the added thickness mostly repeats.", "note": "This is one small glass. Its step scatters from glass to glass by 0.6 to 1.2 V, depending on the layer, so only the mean of many is a prediction. A state's shares are as the DFT code divides it among the atoms, and another division would give other shares.", "zero_of_the_shifts": "The blank only adds HfO₂ to HfO₂, which should shift nothing, yet its vacuum step lies 0.26 ± 0.05 V from that of the stack with no layer, for an unknown cause. So the zero of these shifts is unsure by about that much, and those from the blank were mostly more negative than the measured ones.", "threshold_shift_of_all_cells_V": {"mean": -1.016, "standard_error": 0.078, "cells": 127, "mean_from_the_stack_with_no_layer": -0.744}, "r2SCAN": {"vacuum_step_hafnia_less_silica_eV": -0.686, "slab_gap_eV": 4.22, "highest_filled_state_shares": {"O": 0.95, "Si": 0.02, "Hf": 0.01, "Mg": 0.0, "Sr": 0.01}, "lowest_empty_state_shares": {"O": 0.39, "Si": 0.0, "Hf": 0.61, "Mg": 0.0, "Sr": 0.0}, "threshold_shift_V": -1.004, "largest_force_left_eV_per_angstrom": 0.118, "dopants": {"Mg": {"effective_coordination_number": 4.12, "oxygen_bond_angstrom": 2.002, "share_of_its_oxygens_on_Si": 0.67, "share_of_its_oxygens_on_Hf": 0.33}, "Sr": {"effective_coordination_number": 5.2, "oxygen_bond_angstrom": 2.554, "share_of_its_oxygens_on_Si": 0.78, "share_of_its_oxygens_on_Hf": 0.33}}, "Si_O_Si_bridges": 40, "oxygens_on_one_Si": 16, "O_O_bonds": 0}, "structure_from_the_learned_potentials": {"cell_angstrom": [10.5, 10.5, 29.0], "elements": "O O O O O O O O O Si O O Si Si O Si Si Si O O O O O O O Si O O O O O Si O O O O O O O O O O Si Si Si O Si O O O Si O O O Si Si O O Si Si Si O Si O Si Si O O Si O Si Si O Hf O O O O O O O Hf Hf O O O Hf Hf O Hf O O O Hf Hf O Hf O O O Hf O O O O O O Hf O O O O Hf O O Hf O Hf Hf O O O O Hf O Hf O O O O O Hf O Hf Hf O Hf Hf O Hf O Hf O O O O Mg O Mg Sr O Sr O Sr Sr O Sr O O Sr", "tags": "1001000100101011101011011101100011011110001100100000001011101111101100002221211212211121211222111111121212112122211111221221121112222212212221221111111111111111", "positions_angstrom": [[2.558, 2.426, 10.484], [7.977, 2.748, 6.997], [0.426, 9.484, 7.579], [2.11, 7.611, 11.475], [2.584, 2.646, 5.869], [4.185, 0.449, 6.331], [9.515, 9.741, 5.393], [1.507, 5.565, 9.909], [2.039, 4.202, 7.896], [7.746, 1.691, 8.192], [10.248, 9.169, 12.65], [6.371, 1.012, 7.736], [2.757, 1.026, 9.587], [0.568, 9.525, 5.953], [8.627, 6.164, 10.185], [5.342, 5.184, 9.846], [6.187, 6.389, 15.379], [9.56, 9.828, 8.367], [6.532, 10.247, 10.382], [1.297, 8.131, 5.455], [0.168, 5.916, 12.596], [4.336, 0.803, 9.648], [8.597, 4.931, 5.755], [7.95, 8.2, 11.673], [7.607, 2.081, 9.763], [2.72, 9.12, 11.269], [0.085, 3.268, 6.367], [8.03, 5.616, 12.549], [6.07, 6.356, 10.802], [8.351, 9.051, 7.612], [9.152, 0.88, 8.197], [5.559, 10.349, 6.989], [3.789, 2.707, 12.928], [2.477, 4.69, 12.013], [2.138, 6.81, 7.631], [2.007, 10.226, 10.234], [9.639, 9.319, 9.898], [6.48, 1.796, 12.218], [4.874, 6.356, 16.421], [9.245, 4.48, 8.339], [2.243, 1.184, 8.022], [7.773, 6.522, 7.707], [1.798, 6.18, 12.293], [7.608, 6.66, 11.367], [9.147, 3.828, 6.831], [1.614, 5.299, 5.573], [3.426, 3.444, 11.572], [8.038, 7.598, 5.37], [1.598, 0.23, 5.62], [6.657, 4.666, 8.966], [1.607, 3.85, 6.377], [4.051, 5.562, 8.889], [10.165, 6.702, 6.735], [6.602, 9.758, 5.849], [7.25, 1.081, 11.065], [1.216, 6.734, 6.296], [3.008, 9.863, 12.646], [9.754, 3.5, 11.847], [5.115, 9.87, 9.746], [2.69, 1.112, 6.452], [9.47, 4.762, 12.774], [2.377, 6.532, 13.787], [9.184, 9.351, 11.499], [4.218, 8.829, 10.597], [2.701, 0.142, 15.955], [8.066, 5.465, 8.887], [4.771, 4.023, 10.835], [8.62, 0.396, 11.664], [8.619, 6.443, 6.334], [5.19, 9.317, 8.22], [2.451, 5.576, 8.644], [8.099, 9.102, 6.0], [5.437, 3.906, 21.813], [3.967, 7.407, 23.2], [2.672, 2.16, 23.575], [4.252, 5.958, 19.359], [5.114, 9.156, 23.626], [7.103, 5.643, 19.792], [4.006, 10.125, 15.139], [7.967, 3.908, 21.623], [6.921, 7.515, 17.899], [6.554, 5.656, 22.104], [1.303, 2.159, 22.1], [1.538, 2.309, 19.946], [8.863, 9.479, 18.691], [1.774, 7.411, 17.905], [1.304, 9.158, 22.098], [0.541, 5.734, 18.078], [10.365, 2.156, 23.627], [2.726, 0.453, 19.369], [9.367, 8.94, 16.307], [2.673, 9.161, 23.573], [2.671, 5.662, 23.574], [3.967, 0.406, 23.203], [7.967, 3.66, 19.511], [6.684, 3.611, 17.997], [2.952, 3.875, 19.437], [7.249, 5.398, 16.094], [9.535, 4.325, 18.443], [6.633, 7.994, 15.251], [7.473, 9.053, 16.77], [2.717, 7.408, 21.616], [1.386, 9.106, 19.921], [5.112, 5.656, 23.626], [9.865, 2.523, 16.347], [7.922, 5.659, 23.579], [6.678, 2.115, 20.051], [5.145, 2.122, 17.468], [0.187, 3.909, 21.814], [4.026, 2.072, 19.392], [0.188, 7.409, 21.813], [10.366, 9.158, 23.626], [9.218, 7.408, 23.206], [6.683, 0.365, 17.593], [9.079, 1.894, 19.259], [5.7, 5.468, 18.031], [2.046, 1.299, 14.978], [0.345, 9.035, 17.912], [3.966, 3.906, 23.204], [7.967, 0.408, 21.621], [6.797, 9.149, 20.077], [7.924, 2.16, 23.58], [7.969, 7.407, 21.621], [0.172, 2.389, 18.092], [1.654, 5.6, 19.956], [6.555, 2.158, 22.106], [3.877, 9.287, 19.283], [3.356, 0.843, 17.333], [5.085, 2.621, 15.624], [2.717, 0.408, 21.617], [5.439, 0.408, 21.813], [9.22, 0.406, 23.204], [0.188, 0.408, 21.81], [1.302, 5.66, 22.1], [2.967, 7.576, 19.529], [5.114, 2.157, 23.63], [6.555, 9.158, 22.103], [7.632, 0.412, 19.467], [5.441, 7.407, 21.812], [9.217, 3.907, 23.207], [7.923, 9.16, 23.578], [8.045, 7.583, 19.544], [2.715, 3.908, 21.619], [10.364, 5.658, 23.628], [0.048, 5.825, 16.206], [1.626, 3.907, 17.857], [9.086, 4.463, 16.088], [1.601, 9.453, 16.247], [3.583, 0.942, 13.682], [4.273, 8.119, 13.888], [5.502, 5.86, 14.025], [6.407, 3.59, 13.675], [4.228, 4.005, 17.748], [0.308, 7.8, 14.59], [3.316, 4.473, 15.311], [0.892, 0.479, 18.223], [10.277, 1.722, 14.076], [9.178, 4.083, 14.203], [9.838, 7.198, 18.822], [0.382, 3.486, 9.889]]}, "structure_after_r2SCAN": {"cell_angstrom": [10.5, 10.5, 29.0], "elements": "O O O O O O O O O Si O O Si Si O Si Si Si O O O O O O O Si O O O O O Si O O O O O O O O O O Si Si Si O Si O O O Si O O O Si Si O O Si Si Si O Si O Si Si O O Si O Si Si O Hf O O O O O O O Hf Hf O O O Hf Hf O Hf O O O Hf Hf O Hf O O O Hf O O O O O O Hf O O O O Hf O O Hf O Hf Hf O O O O Hf O Hf O O O O O Hf O Hf Hf O Hf Hf O Hf O Hf O O O O Mg O Mg Sr O Sr O Sr Sr O Sr O O Sr", "tags": "1001000100101011101011011101100011011110001100100000001011101111101100002221211212211121211222111111121212112122211111221221121112222212212221221111111111111111", "positions_angstrom": [[2.538, 2.452, 10.455], [7.977, 2.748, 6.997], [0.426, 9.484, 7.579], [2.084, 7.615, 11.527], [2.584, 2.646, 5.869], [4.185, 0.449, 6.331], [9.515, 9.741, 5.393], [1.501, 5.593, 9.902], [2.039, 4.202, 7.896], [7.746, 1.691, 8.192], [10.255, 9.185, 12.614], [6.371, 1.012, 7.736], [2.742, 1.032, 9.588], [0.568, 9.525, 5.953], [8.627, 6.183, 10.173], [5.339, 5.204, 9.836], [5.96, 6.448, 15.223], [9.56, 9.828, 8.367], [6.49, 10.248, 10.413], [1.297, 8.131, 5.455], [0.043, 5.88, 12.497], [4.318, 0.806, 9.65], [8.597, 4.931, 5.755], [7.953, 8.199, 11.674], [7.588, 2.072, 9.763], [2.692, 9.122, 11.259], [0.085, 3.268, 6.367], [7.927, 5.581, 12.482], [6.056, 6.409, 10.729], [8.351, 9.051, 7.612], [9.152, 0.88, 8.197], [5.559, 10.349, 6.989], [3.766, 2.718, 12.885], [2.402, 4.686, 12.022], [2.138, 6.81, 7.631], [1.973, 10.244, 10.232], [9.632, 9.314, 9.89], [6.513, 1.813, 12.247], [4.594, 6.388, 16.209], [9.245, 4.48, 8.339], [2.243, 1.184, 8.022], [7.773, 6.522, 7.707], [1.681, 6.171, 12.29], [7.573, 6.677, 11.334], [9.147, 3.828, 6.831], [1.614, 5.299, 5.573], [3.387, 3.474, 11.549], [8.038, 7.598, 5.37], [1.598, 0.23, 5.62], [6.657, 4.666, 8.966], [1.607, 3.85, 6.377], [4.051, 5.562, 8.889], [10.165, 6.702, 6.735], [6.602, 9.758, 5.849], [7.233, 1.082, 11.071], [1.216, 6.734, 6.296], [3.002, 9.9, 12.609], [9.683, 3.44, 11.842], [5.087, 9.865, 9.747], [2.69, 1.112, 6.452], [9.352, 4.724, 12.73], [2.134, 6.482, 13.832], [9.172, 9.348, 11.481], [4.159, 8.816, 10.548], [2.364, 0.271, 15.89], [8.066, 5.465, 8.887], [4.747, 4.069, 10.85], [8.603, 0.387, 11.658], [8.619, 6.443, 6.334], [5.19, 9.317, 8.22], [2.451, 5.576, 8.644], [8.099, 9.102, 6.0], [5.035, 4.023, 21.7], [3.565, 7.523, 23.087], [2.269, 2.276, 23.462], [3.86, 6.1, 19.206], [4.712, 9.273, 23.512], [6.704, 5.755, 19.671], [3.714, 10.211, 15.189], [7.564, 4.024, 21.51], [6.529, 7.617, 17.775], [6.151, 5.773, 21.99], [0.9, 2.276, 21.987], [1.135, 2.431, 19.848], [8.448, 9.573, 18.549], [1.373, 7.531, 17.78], [0.902, 9.275, 21.985], [0.152, 5.843, 17.988], [9.963, 2.273, 23.514], [2.326, 0.568, 19.278], [9.017, 9.028, 16.187], [2.27, 9.278, 23.459], [2.268, 5.779, 23.461], [3.565, 0.523, 23.09], [7.573, 3.771, 19.399], [6.316, 3.734, 17.877], [2.57, 3.982, 19.327], [6.998, 5.465, 15.958], [9.152, 4.418, 18.326], [6.351, 8.076, 15.157], [7.126, 9.17, 16.668], [2.315, 7.525, 21.502], [0.978, 9.205, 19.822], [4.71, 5.772, 23.512], [9.504, 2.515, 16.278], [7.519, 5.776, 23.466], [6.272, 2.224, 19.917], [4.808, 2.21, 17.418], [-0.215, 4.026, 21.7], [3.628, 2.19, 19.334], [-0.214, 7.525, 21.699], [9.963, 9.275, 23.512], [8.816, 7.524, 23.092], [6.31, 0.494, 17.499], [8.69, 2.009, 19.182], [5.317, 5.584, 17.902], [1.798, 1.418, 14.846], [-0.044, 9.151, 17.802], [3.564, 4.022, 23.09], [7.565, 0.525, 21.508], [6.406, 9.266, 19.963], [7.521, 2.276, 23.467], [7.566, 7.524, 21.508], [-0.208, 2.492, 18.029], [1.264, 5.723, 19.844], [6.152, 2.275, 21.992], [3.462, 9.404, 19.166], [2.945, 1.014, 17.269], [4.781, 2.653, 15.566], [2.314, 0.525, 21.504], [5.037, 0.525, 21.7], [8.817, 0.523, 23.091], [-0.214, 0.525, 21.696], [0.9, 5.776, 21.986], [2.552, 7.694, 19.416], [4.711, 2.274, 23.517], [6.153, 9.274, 21.99], [7.254, 0.529, 19.367], [5.039, 7.524, 21.699], [8.815, 4.024, 23.094], [7.52, 9.277, 23.465], [7.636, 7.694, 19.429], [2.312, 4.025, 21.506], [9.962, 5.775, 23.515], [-0.289, 5.881, 16.111], [1.248, 4.011, 17.757], [8.788, 4.495, 16.016], [1.234, 9.608, 16.151], [3.438, 0.996, 13.682], [3.919, 8.129, 14.06], [5.358, 5.958, 13.826], [6.193, 3.638, 13.642], [3.861, 4.102, 17.649], [0.033, 7.79, 14.566], [2.953, 4.402, 15.241], [0.488, 0.578, 18.161], [9.967, 1.701, 13.975], [9.014, 4.069, 14.153], [9.431, 7.299, 18.711], [0.368, 3.535, 9.921]]}, "run_times": ["melt and quench of 2 cells with the learned potential PET-MAD, 64 runs (160 atoms): 2,063 to 6,401 s each on 4 vCPUs (AMD EPYC, Intel Xeon).", "r²SCAN relaxation, 127 runs (160 atoms): 87 to 799 s each on 16 vCPUs (AMD EPYC, Intel Xeon).", "HSE06 single point, 4 runs (160 atoms): 402 to 529 s each on 16 vCPUs (AMD EPYC)."]}